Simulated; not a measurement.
{"film": "amorphous In–Al–Zn oxide (In:Al:Zn = 3:1:2)", "defect": "a proton", "series": "Protons in whole cells of amorphous oxides, from film to film", "method": "Plane-wave PAW DFT in our DFT code, at the one k-point (¼, ¼, ¼) and at the film's own fixed lattice. r²SCAN found the structures, with the middle of a smooth cutoff at 330 eV in the searches and then at 540 eV. HSE06, DD-PBE0 and HISS are single points at those structures, at 510 eV. DD-PBE0 has 1/ε∞ = 0.274 of exact exchange, by the film's calculated ε∞, and HISS is a double range-separated hybrid. An even number of electrons was relaxed without spin, and then tested for a lower magnetic state in r²SCAN, but not in the hybrids. \"HSE06, relaxed\" has each structure converged again in HSE06. The search alone was at the k-point (½, ½, ½). A site is named by the metals about its O in the perfect film. The proton was relaxed from three starts on every O, and from more on the lower ones, with no anneal of the film. The hydride was relaxed in holes throughout the cell, and again about the lowest. A minimum or a hop wasn't kept if its atoms that move over 0.5 Å are 20 or more, and form a chain across the cell, and so join their own images. A glass can relax for good when it's disturbed. So at low or limiting minima the defect was undone and the film relaxed, and any gain of over 0.05 eV was added back there, and at each minimum that is nearer to that film than to the first. That test can miss a gain, so a low site may still owe some of its depth to one. It can also find a gain that a form hadn't taken, which puts that form too high. At −1, H was also searched throughout the cell as a hydroxyl beside two electrons that metals trap, mostly by drawing two metals together as the O between them made way, or by making room for a lone pair on any Sn, Sb or Ge. That search was at (¼, ¼, ¼), and passed over any form whose undoing left the glass itself lower. Each such form has its own correction for images. It had no hops, so how fast it arises is unknown. The table's energies are r²SCAN single points at 540 eV on the search's structures. An O's lowest minimum may also be one that the search for hops came upon, and the low sites were searched hardest. The cell's lowest were relaxed again at 540 eV. A formation energy has the Fermi level at the same method's conduction edge, with the atoms at rest, counts O from ½O₂ and H from ½H₂, and has Kumagai and Oba's correction for a charge's images, as the mean over the cell's converged structures at that charge. The level is the Fermi level at which the lowest forms that were found at the two charges tie, wherever they lie in the cell. It's counted from that edge, so one in the gap is negative. Lengths, charges and harmonic wavenumbers are r²SCAN's. A metal counts as bonded to O and to H within 2.65 and 2.45 Å for In, 2.35 and 2.2 Å for Al and 2.5 and 2.25 Å for Zn. A bond to O is broken or made if it passes that by 0.15 Å on both sides.", "film's_making": "The film is modelled by 6 cubic and periodic cells of 154 atoms, with no surface and no hydrogen of their own. They're fully oxidised (In at +3, Al at +3, Zn at +2), so no cation dopes them, and they have no carriers. A learned potential cooled each from a melt, at 30 K/ps from 1,900 to 700 K, at no pressure. Its cations began mixed at random, and cells so small can't show whether they would separate. r²SCAN relaxed the cells to zero pressure, though a cube keeps a shear stress, mostly of 1 to 2 GPa, and aged them: it put a vacancy (neutral, and +2) or a proton at each O, or a hydride beside each metal atom, relaxed, undid that and relaxed again, and kept forms that were over 0.04 eV lower with no O–O or metal–metal bond. A wider search can still find lower ones. A sputtered or ALD film isn't made so, and its structure may differ.", "known_errors": "The following tests are of the same methods in amorphous In–Ga–Zn oxides, and not in this film. In six cells of different compositions, r²SCAN's search for the proton went on with more starts at every O and about 70% more hops, which lowered the lowest site in one, by 0.06 eV. An anneal by a learned potential, of 32 ps at up to 900 K, then led to a deeper site in two, by 0.12 and 0.18 eV (9 and 15% of the long-range barrier), or in all six, by up to 0.5, if changes that span the cell count. None of those cells was of lowered density. Some of a site's depth in a hybrid may be a gain of the film's that r²SCAN lacks. The remaining tests were of defects at single sites in such films. Forms in five compositions were relaxed again in cells eight times as large, in r²SCAN at the lower cutoff and with no new search. Some bare vacancies then gave their electrons to the band, and fell by 0.4 to 1.5 eV (30% of r²SCAN's gap or more), so the small cell can hold forms that a film wouldn't. They were all three neutral ones whose filled level lay within 0.3 eV of the conduction edge, three of 13 from there to 0.7, and seven of nine at +1 within 0.6, but none of 13 deeper forms. With electrons kept at the defect, 39 levels moved by 0.05 eV (root mean square; 4% of that gap), and 81 formation energies by 0.06, but 20 others, in which more than five atoms move over 0.5 Å, by 0.18 (15%). At the same structures, 16 r²SCAN levels differed in VASP by 0.04 eV, and 40 formation energies by 0.07 (root mean squares; 3 and 5% of the gap). From each method's conduction edge, 29 levels lay on average 0.57 eV higher in r²SCAN than in the RPA with G₀W₀'s edge, and 0.40 higher in HSE06 (19 and 14% of G₀W₀'s gap). DD-PBE0's and HISS's differed from the RPA's by 2 and 5% of it (root mean squares), though their gaps are 17% wider. Those tests were made before the hydroxyl was searched at −1. With about twice the starts its energy stayed within 0.05 eV at 17 of 24 sites, fell at six, by up to 0.3 eV (about 25% of r²SCAN's gap), and rose at one, by 0.4. A site then also starts from the whole cell's other minima, which lowered about one in eight, by a median of 0.3 eV and up to 1.2. Others may be missed by as much. In cells eight times as large, 20 forms with two electrons trapped beside one H were relaxed again too. Five of the nine whose filled level lay over r²SCAN's conduction edge or within 0.3 eV of it gave them to the band, but none of 11 deeper ones. With their electrons kept, their levels moved by 0.05 eV (root mean square; 3% of r²SCAN's gap). With the hydroxyl, 13 r²SCAN levels differed in VASP by 0.02 eV (2% of the gap), and 11 lay on average 0.57 eV over the RPA's, HSE06's 0.36 over, DD-PBE0's 0.04 under and HISS's 0.06 over (19, 12, 1 and 2% of G₀W₀'s gap). The correction for images puts its whole charge at the H, which by a model of two point charges lowers its level by about 0.02 eV.", "lab_check": "Nothing that this method gives for defects in this film has been checked against measurements. Against six measured amorphous oxides with Sn or Mg, HSE06's gaps were on average 31% too narrow, and HISS's and DD-PBE0's 12 and 15% off (root mean squares). What follows is of the same method in oxides of In, Ga and Zn alone. We found no measured thermodynamic level or formation energy of this defect in an amorphous film, so those and their trends with composition are unchecked. r²SCAN and HSE06 make H a shallow donor in crystalline ZnO, In₂O₃ and β-Ga₂O₃, as H or muonium is observed to be, while DD-PBE0 and HISS put its (+1/−1) level 0.3 eV under β-Ga₂O₃'s conduction edge. In dense amorphous InGaZnO₄ each method makes the lowest H⁺ stabler than the lowest H⁻ up to the conduction edge, in all eight cells, and in HSE06 no neutral atom was stable at any of 58 sites, as measured carriers and muons imply. A hydroxyl beside two trapped electrons, which was searched after that check, is stabler than the cell's lowest H⁺ at the edge in one of them in DD-PBE0 and HISS, and in none in r²SCAN or HSE06. With no bar set, H⁻'s filled level there (at the 50 or so sites where it stood out from the valence band) was on average 27% shallower in HSE06 than a measured state that grows with H but may be OH's, and 3 to 6% deeper in HISS and DD-PBE0. Five of hydrogen's harmonic wavenumbers in crystalline ZnO and In₂O₃ were 5.3% from measured ones in r²SCAN (root mean square, with the stretches' anharmonicity taken out), which just misses our bar of 5%. HSE06's gap of amorphous InGaZnO₄ is 21% under measured ones, and DD-PBE0's and HISS's are 8 to 9% over.", "cell": {"name": "cell 5", "atoms": "In33 Al11 Zn22 O88", "side_Å": 12.61, "film's_density_g/cm³": 5.88, "defects_per_cm³": "5e+20"}, "table_in_r²SCAN": {"columns": "the O and its metals; and at its lowest minimum, H's distances to that O and to the next in Å, the furthest move of an atom of the film in Å, and the energy. Energies are in eV, over the table's lowest.", "rows": ["66 Al2Zn 0.975 2.41 0.4 1.95", "67 InAlZn2 0.978 2.04 1.3 0.67", "68 InAlZn 0.981 2.23 0.5 0.97", "69 In2Zn2 0.971 2.62 1.7 0.57", "70 InAlZn 0.986 1.75 0.9 0.91", "71 In2Al 0.980 2.21 1.0 0.53", "72 In3Al 0.988 1.79 0.5 1.07", "73 InAlZn 0.989 1.85 0.8 0.75", "74 In2Zn2 0.969 2.16 0.7 0.82", "75 In2Zn 1.007 1.70 0.8 0.62", "76 In2Al 0.994 1.83 0.3 1.04", "77 In3Zn 0.981 1.73 0.4 0.94", "78 In2AlZn 0.985 1.73 0.4 0.73", "79 InAlZn 0.983 1.83 1.7 0.77", "80 InAlZn 1.013 1.60 0.5 0.55", "81 InAlZn 1.044 1.50 0.6 0.99", "82 In2Zn2 0.979 2.07 0.9 0.25", "83 In3 0.973 2.15 0.7 0.90", "84 In3Zn 0.998 1.76 0.6 0.51", "85 InAlZn2 0.987 1.83 0.7 1.35", "86 In4 1.000 1.71 0.8 0.82", "87 In2Zn2 1.093 1.35 0.8 0.83", "88 In3Al 0.970 2.34 0.5 1.25", "89 In3 0.969 2.51 0.3 0.69", "90 InAlZn2 0.986 1.93 0.5 1.24", "91 In3Al 0.974 1.85 1.3 0.60", "92 In4 0.991 1.81 0.4 1.05", "93 In2Zn2 0.980 2.00 0.4 1.31", "94 In3Zn 1.008 1.70 0.5 1.23", "95 In2Zn 0.999 1.81 0.8 0.38", "96 In4 1.014 1.63 0.4 1.12", "97 InAlZn 1.017 1.59 0.4 0.64", "98 In2Zn2 1.003 1.66 0.6 0.83", "99 In2Zn2 0.972 2.54 0.5 1.09", "100 AlZn2 1.034 1.58 0.4 0.32", "101 In3Zn 0.998 1.77 0.6 1.35", "102 In2Zn2 0.971 2.29 0.7 0.33", "103 In2AlZn 1.003 1.63 0.9 0.88", "104 In3 0.973 2.27 0.9 0.29", "105 In2Zn 0.987 1.79 1.0 0.00", "106 InZn2 0.975 2.14 0.3 0.67", "107 InZn3 0.972 2.42 0.8 0.84", "108 In2AlZn 0.970 2.44 0.7 1.93", "109 In2Al 0.994 1.86 0.5 1.48", "110 In3Zn 0.971 2.71 0.4 0.44", "111 InAl2 0.974 2.40 0.7 1.42", "112 In3Al 0.995 1.89 0.5 1.60", "113 In3Zn 0.995 1.95 0.8 0.89", "114 In3Zn 0.985 1.88 1.1 0.63", "115 In3Zn 0.967 2.44 1.0 0.90", "116 In2Zn 0.981 1.83 0.3 0.68", "117 InZn3 0.983 1.92 0.7 1.04", "118 In3 0.975 2.00 0.4 0.25", "119 In2AlZn 1.006 1.58 0.4 1.40", "120 In2Zn 0.978 2.28 0.4 0.60", "121 In2Zn2 0.983 1.74 0.5 0.84", "122 In3Zn 1.001 1.74 0.8 0.44", "123 Al2Zn 0.969 2.29 1.0 1.29", "124 In2Zn 1.002 1.68 0.8 0.69", "125 In3 1.019 1.62 0.5 0.65", "126 InAlZn2 0.971 2.28 0.5 0.81", "127 In3Zn 0.978 2.26 0.7 1.01", "128 In3 0.992 1.76 0.8 0.43", "129 InAlZn 0.974 2.35 0.3 0.81", "130 In2Zn2 0.988 1.82 0.4 0.92", "131 In2Al 1.037 1.63 0.6 1.43", "132 InAl2Zn 0.983 1.99 1.0 1.04", "133 In2AlZn 1.000 1.83 0.5 1.21", "134 InZn4 0.995 1.67 1.2 0.73", "135 In3Zn 0.986 1.79 0.5 0.87", "136 In2Zn 0.971 2.39 2.7 0.35", "137 In2Al 1.008 1.68 0.8 0.55", "138 In3 0.971 2.48 0.2 0.35", "139 In3Zn 0.978 1.98 0.5 0.53", "140 In2Zn2 1.004 1.61 0.7 0.93", "141 In3 0.974 2.26 0.5 0.88", "142 InAlZn2 0.988 1.74 0.7 1.42", "143 In3Zn 0.970 2.19 0.8 0.42", "145 InAlZn 1.004 1.63 0.5 0.80", "146 Zn4 0.980 2.03 0.5 0.79", "147 In3Al 0.982 2.11 0.8 1.26", "148 In3Al 0.972 2.48 0.4 1.17", "149 In2AlZn 1.016 1.58 0.8 1.08", "150 In2Al2 0.985 1.95 0.4 1.63", "151 InAlZn2 0.969 2.80 0.8 1.66", "152 In2Al 0.991 1.95 0.4 1.15", "153 In2Zn2 0.978 1.95 1.4 0.93"], "mean_eV": 0.89, "standard_deviation_eV": 0.39, "mean_by_metals_eV": {"In2Zn": "0.47 at 7 sites", "In3": "0.56 at 8 sites", "In3Zn": "0.78 at 13 sites", "InAlZn": "0.80 at 9 sites", "In2Zn2": "0.80 at 12 sites", "In4": "1.00 at 3 sites", "In2Al": "1.03 at 6 sites", "In3Al": "1.16 at 6 sites", "InAlZn2": "1.19 at 6 sites", "In2AlZn": "1.21 at 6 sites"}}, "O_on_which_no_minimum_was_kept": {"InAl2Zn": 1}, "cell's_gap_eV": {"r²SCAN": 1.46, "HSE06": 2.54, "DD-PBE0": 3.46, "HISS": 3.43, "HSE06, relaxed": 2.64}, "lowest_at_charge_+1": [{"site": "O 105 (In2Zn)", "its_metals_in_the_perfect_film_(and_how_many_O_each_has)": "Zn at 1.96 Å (4 O), In at 2.04 Å (6 O), In at 2.13 Å (5 O)", "hydrogen_is": "a hydroxyl", "hydrogen": [{"nearest_O_Å": 0.987, "next_O_Å": 1.79, "between_those_O_Å": 2.74, "nearest_O's_metals": "In at 2.10 Å (6 O), In at 2.25 Å (5 O)", "Bader_charge_e": 0.6}], "H's_wavenumbers_cm⁻¹": [3284, 1112, 844], "film's_change": {"furthest_move": "Zn by 0.98 Å", "move_over_0.5_Å": "1 Zn and 1 O", "bonds_broken": "2 Zn–O", "bonds_made": "1 In–O and 2 Zn–O"}, "atoms_within_3.5_Å_xyz": "H 0.00 0.00 0.00; O 0.94 -0.22 0.22; O -1.55 0.16 -0.88; In 1.29 -0.51 2.27; In 1.68 -1.28 -1.62; Al -0.86 0.17 -2.52; O 0.88 0.48 -2.49; O -0.88 -1.13 2.37; O -0.28 2.80 -0.47; In -0.46 -2.69 0.95; Zn -2.14 1.92 -0.29; Zn 1.22 2.16 -1.53; Zn -0.04 2.51 1.53; O 0.63 -2.88 -0.83; Zn -3.16 -0.94 -0.42; O 0.92 1.59 2.92; O -2.03 2.19 1.74", "formation_energy_eV": {"r²SCAN": -1.2, "HSE06": -0.95, "DD-PBE0": -0.54, "HISS": -0.46, "HSE06, relaxed": -0.89}}, {"site": "O 105 (In2Zn)", "its_metals_in_the_perfect_film_(and_how_many_O_each_has)": "Zn at 1.96 Å (4 O), In at 2.04 Å (6 O), In at 2.13 Å (5 O)", "hydrogen_is": "a hydroxyl", "hydrogen": [{"nearest_O_Å": 0.993, "next_O_Å": 1.77, "between_those_O_Å": 2.72, "nearest_O's_metals": "In at 2.14 Å (6 O), Zn at 2.22 Å (4 O), In at 2.33 Å (5 O)", "Bader_charge_e": 0.6}], "H's_wavenumbers_cm⁻¹": [3182, 1105, 1010], "film's_change": {"furthest_move": "Zn by 0.33 Å"}, "atoms_within_3.5_Å_xyz": "H 0.00 0.00 0.00; O 0.98 -0.02 0.18; O -1.53 0.19 -0.88; Zn 1.24 1.87 -0.96; O 0.90 0.53 -2.41; In 1.32 -0.48 2.24; Al -0.85 0.20 -2.51; In 1.72 -1.30 -1.62; O -0.85 -1.08 2.32; O -0.31 2.81 -0.38; Zn -2.14 1.93 -0.24; In -0.48 -2.70 0.97; O 0.64 -2.83 -0.80; Zn -0.05 2.60 1.64; Zn -3.14 -0.94 -0.44; O 0.90 1.57 2.90", "formation_energy_eV": {"r²SCAN": -1.17, "HSE06": -1.01, "DD-PBE0": -0.61, "HISS": -0.64, "HSE06, relaxed": -0.95}}], "lowest_H⁻_at_charge_−1,_from_150_starts": [{"hydrogen_is": "H on metal", "hydrogen": [{"nearest_O_Å": 2.556, "its_metals": "In at 1.79 Å (4 O)", "Bader_charge_e": -0.42}], "H's_wavenumbers_cm⁻¹": [1531, 754, 591], "film's_change": {"furthest_move": "O by 0.39 Å", "bonds_broken": "1 In–O and 1 Zn–O"}, "atoms_within_3.5_Å_xyz": "H 0.00 0.00 0.00; In 0.68 -1.51 0.70; Al -1.06 -1.14 -1.87; O -2.33 -0.22 -1.04; O -0.59 -0.98 2.39; O 0.49 -0.55 -2.56; O -0.51 -2.51 -0.82; In -2.36 -0.70 1.10; O 1.97 0.78 1.79; Zn 0.32 0.77 2.89; O 2.77 -1.19 -0.05; Zn 2.34 -0.41 -1.94; O 0.15 3.15 0.29; O 2.02 1.94 -1.61; Zn 1.78 2.53 1.00; Zn -1.38 2.74 1.36; O -2.65 1.30 1.63", "formation_energy_eV": {"r²SCAN": 0.98, "HSE06": 0.87, "DD-PBE0": 0.46, "HISS": 0.52, "HSE06, relaxed": 0.83}}, {"hydrogen_is": "H on metal", "hydrogen": [{"nearest_O_Å": 2.695, "its_metals": "Zn at 1.72 Å (3 O), In at 1.96 Å (5 O)", "Bader_charge_e": -0.45}], "H's_wavenumbers_cm⁻¹": [1450, 667, 630], "film's_change": {"furthest_move": "Zn by 1.25 Å", "move_over_0.5_Å": "1 Zn", "bonds_broken": "1 Zn–O"}, "atoms_within_3.5_Å_xyz": "H 0.00 0.00 0.00; Zn -1.16 0.74 1.04; In 0.86 -0.49 -1.68; O 1.21 1.79 -1.61; Zn -0.07 -1.65 2.28; O 0.33 -2.51 -1.33; O -1.90 -0.99 1.91; O 1.76 -0.78 2.19; O -0.18 1.78 2.32; O -2.82 0.96 0.10; Zn 1.65 1.17 2.21; O -0.92 0.15 -2.92; O 2.96 -0.41 -1.11; Zn -0.54 2.01 -2.63", "formation_energy_eV": {"r²SCAN": 1.0, "HSE06": 0.88, "DD-PBE0": 0.48, "HISS": 0.46, "HSE06, relaxed": 0.81}}], "level_(+1/−1)_with_H⁻_alone_at_−1,_from_the_conduction_edge_eV": {"r²SCAN": 1.09, "HSE06": 0.94, "DD-PBE0": 0.54, "HISS": 0.55, "HSE06, relaxed": 0.88}, "methods_agree_on_its_sign": true, "lowest_hydroxyls_beside_two_trapped_electrons_at_charge_−1,_from_287_starts": [{"hydrogen_is": "a hydroxyl", "hydrogen": [{"nearest_O_Å": 0.986, "next_O_Å": 1.72, "between_those_O_Å": 2.7, "nearest_O's_metals": "In at 2.13 Å (6 O), In at 2.14 Å (6 O)", "Bader_charge_e": 0.61}], "trapped_electrons": {"of_the_highest_filled_level": "In with 4 O has 32% (and gains 0.85 e)"}, "H's_wavenumbers_cm⁻¹": [3245, 1072, 787], "film's_change": {"furthest_move": "In by 1.16 Å", "move_over_0.5_Å": "1 In", "bonds_broken": "1 In–O"}, "atoms_within_3.5_Å_xyz": "H 0.00 0.00 0.00; O -0.25 -0.17 -0.94; O 0.45 0.13 1.65; In 1.53 -1.61 1.51; In 0.36 -2.02 -1.79; In -2.29 0.00 -1.55; In -1.89 0.19 2.24; In 1.03 2.13 1.76; O 0.65 -2.88 0.14; O 1.43 2.76 -0.27; O -1.17 2.42 1.68; O -1.99 -1.95 1.70; O -3.21 0.70 0.27; O 3.28 0.60 -0.09; Al 2.62 1.84 -1.19; O -1.57 1.64 -2.63", "formation_energy_eV": {"r²SCAN": 0.46, "HSE06": 0.32, "DD-PBE0": -0.01, "HISS": 0.21, "HSE06, relaxed": 0.21}, "notes": ["Here, in r²SCAN and HSE06, the highest filled level lies over the conduction edge or within 0.3 eV of it, so in a larger cell the band may take its electrons."]}, {"hydrogen_is": "a hydroxyl", "hydrogen": [{"nearest_O_Å": 0.985, "next_O_Å": 1.72, "between_those_O_Å": 2.7, "nearest_O's_metals": "In at 2.13 Å (6 O), In at 2.13 Å (6 O)", "Bader_charge_e": 0.61}], "trapped_electrons": {"of_the_highest_filled_level": "In with 4 O has 26% (and gains 0.80 e), Zn with 3 O has 14% (and gains 0.28 e)", "closest_of_those_metals": "In–Zn at 2.74 Å, against 5.15 in the perfect film"}, "H's_wavenumbers_cm⁻¹": [3266, 1071, 778], "film's_change": {"furthest_move": "Zn by 1.25 Å", "move_over_0.5_Å": "1 Zn and 1 In", "bonds_broken": "1 In–O and 1 Zn–O"}, "atoms_within_3.5_Å_xyz": "H 0.00 0.00 0.00; O -0.22 -0.16 -0.95; O 0.40 0.15 1.66; In 1.50 -1.58 1.49; In -2.25 0.02 -1.55; In 0.37 -2.01 -1.83; O 0.63 -2.85 0.12; In 1.02 2.15 1.69; In -1.91 0.25 2.21; O -1.16 2.45 1.60; O 1.42 2.79 -0.33; O -1.99 -1.87 1.75; O -3.18 0.70 0.28; O 3.27 0.62 -0.13; Al 2.63 1.87 -1.23; O -1.53 1.67 -2.64", "formation_energy_eV": {"r²SCAN": 0.47, "HSE06": 0.24, "DD-PBE0": -0.14, "HISS": -0.04, "HSE06, relaxed": 0.16}, "notes": ["Here, in r²SCAN, the highest filled level lies over the conduction edge or within 0.3 eV of it, so in a larger cell the band may take its electrons."]}, {"hydrogen_is": "a hydroxyl", "hydrogen": [{"nearest_O_Å": 0.977, "next_O_Å": 2.01, "between_those_O_Å": 2.75, "nearest_O's_metals": "In at 2.26 Å (4 O), In at 2.26 Å (6 O), In at 2.55 Å (6 O)", "Bader_charge_e": 0.59}], "trapped_electrons": {"of_the_highest_filled_level": "In with 4 O has 18% (and gains 0.53 e), In with 4 O has 13% (and gains 0.38 e)", "closest_of_those_metals": "In–In at 3.01 Å, against 4.31 in the perfect film"}, "H's_wavenumbers_cm⁻¹": [3539, 947, 760], "film's_change": {"furthest_move": "In by 0.86 Å", "move_over_0.5_Å": "3 In, 1 O and 1 Zn", "bonds_broken": "2 In–O and 1 Zn–O", "bonds_made": "2 In–O and 3 Zn–O"}, "atoms_within_3.5_Å_xyz": "H 0.00 0.00 0.00; O -0.14 -0.96 0.12; O -1.23 1.57 0.23; O 1.87 0.20 -1.68; In -2.55 -0.11 0.08; In 1.23 -1.37 1.86; In 1.24 -1.88 -1.42; Zn 2.96 0.28 -0.07; O 2.44 0.42 1.90; O 2.64 -1.76 0.17; Zn -1.61 2.30 -1.53; O -0.49 -1.78 -2.68; Al -1.24 2.68 1.59; O -2.58 0.59 -2.16; O -0.13 2.01 -2.82; O -0.13 2.05 2.81", "formation_energy_eV": {"r²SCAN": 0.78, "HSE06": 0.77, "DD-PBE0": 0.44, "HISS": 0.73, "HSE06, relaxed": 0.68}, "notes": ["Here, in r²SCAN and HSE06, the highest filled level lies over the conduction edge or within 0.3 eV of it, so in a larger cell the band may take its electrons."]}], "that_level_with_the_lower_of_H⁻_and_a_hydroxyl_beside_two_trapped_electrons_eV": {"r²SCAN": 0.83, "HSE06": 0.62, "DD-PBE0": 0.23, "HISS": 0.3, "HSE06, relaxed": 0.55}, "methods_agree_on_that_one's_sign": true, "note_on_it": "In r²SCAN it rests on a shallow trap, whose electrons the band may take in a larger cell.", "notes": ["The defect was undone at 52 minima of charge +1, and the film gained under 0.05 eV at each."], "run_times": ["rough r²SCAN relaxations of a search, in our DFT code, 147 runs (154 to 155 atoms): 99 to 2,773 s each on 4 vCPUs (AMD EPYC, Intel Xeon).", "r²SCAN single points at the search's sites, with the search for lower states, in our DFT code, 4 runs (155 atoms): 58 to 107 s each on one H100.", "r²SCAN relaxation and single point, in our DFT code, 10 runs (154 to 155 atoms): 203 to 483 s each on 8 vCPUs (AMD EPYC, Intel Xeon).", "single points in HSE06, DD-PBE0, HISS, with the search for lower states, in our DFT code, 22 runs (154 to 155 atoms): 38 to 81 s each on one H100.", "HSE06 relaxation and single point, in our DFT code, 6 runs (154 to 155 atoms): 23 to 39 s each on one H100.", "single points in r²SCAN, HSE06, DD-PBE0, HISS, with the search for lower states, in our DFT code (154 atoms): 115 s on one H100.", "single points in HSE06, with the search for lower states, in our DFT code (154 atoms): 33 s on one H100.", "single points in HSE06, DD-PBE0, HISS, with the search for lower states, in our DFT code, 5 runs (155 atoms): 812 to 1,278 s each on 16 vCPUs (AMD EPYC, Intel Xeon).", "HSE06 relaxation and single point, in our DFT code, 3 runs (155 atoms): 497 to 1,138 s each on 16 vCPUs (AMD EPYC, Intel Xeon).", "the whole cell's rough r²SCAN force constants, by finite differences, in our DFT code, 21 runs (155 atoms): 109 to 149 s each on one H100.", "r²SCAN saddle search and single point, in our DFT code, 18 runs (155 atoms): 183 to 492 s each on 8 vCPUs (AMD EPYC, AMD EPYC 9755, Intel Xeon).", "HSE06 saddle search and single point, in our DFT code, 3 runs (155 atoms): 493 to 1,418 s each on 16 vCPUs (AMD EPYC, Intel Xeon).", "HSE06 saddle search and single point, in our DFT code, 15 runs (155 atoms): 30 to 47 s each on one H100.", "the molecule H₂ in each method, in our DFT code (2 atoms): 158 s on 8 vCPUs (AMD EPYC).", "r²SCAN force constants by finite differences, in our DFT code, 8 runs (155 atoms): 188 to 992 s each on 8 vCPUs (AMD EPYC, Intel Xeon)."]}